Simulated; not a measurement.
{"material": "amorphous SiO₂/largely crystalline HfO₂ with an oxide layer of Li, at 3.6×10¹⁴ cations/cm²", "family": "thinner and thicker dipole layers between amorphous silica and largely crystalline hafnia", "design": {"dopant": "Li", "codopant": null, "share": 50, "cations": 4}, "added_cations_1e14_per_cm2": {"Li": 3.63}, "method": "Learned potentials made this structure. NEP89 quenched the two films, and PET-MAD relaxed them, and then, with every mass set to 25 u, melted the middle of the stack at 5000 K, held it at 3200 K for 4.5 ps, cooled it to 1400 K in 9 ps and then to 100 K, and relaxed it. r²SCAN at 500 eV (PAW, Γ point, dipole correction) then relaxed it for up to 12 steps, towards 0.12 eV/Å. Atoms tagged 0 stayed where the potentials put them, and those tagged 2 moved as one body. The undoped stacks' and crystalline oxides' values were calculated beforehand in the DFT code, with the same PAW files. A threshold shift is the vacuum step of a blank, which is the same stack with a layer of HfO₂, less this stack's. The blank's layer has as many cations as this one. What HSE06 adds to the blank is taken from a blank with eight. No cell was tested for whether bonds still join the silica to the hafnia.", "check_against_measurements": "At this dose the method failed its check. With La, Al and Y, mean shifts from the blank were 0.165 V off, where predicting no shift gives 0.166, though the three came out in the measured order. From the stack with no layer, which wasn't the check's zero, they were 0.05 V off. The measured values were interpolated or scaled from other doses, and the other elements and quantities are unchecked at this one. No measured shift was compared for Li.", "limits": "There is no silicon channel, gate metal or fixed charge, and the layer was put at the interface by hand. The potentials have no explicit long-range electrostatics. PET-MAD's energies favour large dipoles more than r²SCAN's do, so it probably exaggerates differences between layers. The slab's free faces can set its gap. The melt's height is fixed by an assumed volume for each oxide, which the added thickness mostly repeats.", "note": "This is one small glass. Its step scatters from glass to glass by 0.6 to 1.2 V, depending on the layer, so only the mean of many is a prediction. A state's shares are as the DFT code divides it among the atoms, and another division would give other shares.", "zero_of_the_shifts": "The blank only adds HfO₂ to HfO₂, which should shift nothing, yet its vacuum step lies 0.21 ± 0.05 V from that of the stack with no layer, for an unknown cause. So the zero of these shifts is unsure by about that much, and those from the blank were mostly more negative than the measured ones.", "threshold_shift_of_all_cells_V": {"mean": -0.721, "standard_error": 0.085, "cells": 127, "mean_from_the_stack_with_no_layer": -0.509}, "r2SCAN": {"vacuum_step_hafnia_less_silica_eV": -0.135, "slab_gap_eV": 3.766, "highest_filled_state_shares": {"Si": 0.05, "O": 0.93, "Hf": 0.0, "Li": 0.02}, "lowest_empty_state_shares": {"Si": 0.37, "O": 0.58, "Hf": 0.01, "Li": 0.05}, "threshold_shift_V": -1.686, "largest_force_left_eV_per_angstrom": 0.094, "dopants": {"Li": {"effective_coordination_number": 2.74, "oxygen_bond_angstrom": 1.914, "share_of_its_oxygens_on_Si": 0.8, "share_of_its_oxygens_on_Hf": 0.4}}, "Si_O_Si_bridges": 41, "oxygens_on_one_Si": 14, "O_O_bonds": 0}, "structure_from_the_learned_potentials": {"cell_angstrom": [10.5, 10.5, 27.0], "elements": "Si Si Si O O O O O Si O O O O O O O O O Si O Si O O O Si O O O O O Si O Si O O Si Si O Si Si Si O O O Si O O O Si O O Si O Si Si O O O O O O O O Si O O O Si Si O Si Si Hf O O Hf Hf O Hf O O O O O O Hf O Hf O Hf Hf O O Hf Hf O O O O Hf O O Hf O O O O Hf Hf Hf O Hf O O O O O Hf O O O O O Hf O Hf Hf O Hf O O O Hf O Hf O O O O O Hf O O O Li O Li Li Li O", "tags": "101000110010010110110100101010110101100011110110011011010001100101011000122122212221121222221212122211121121112211112121112121221111222221211121111111", "positions_angstrom": [[4.79, 8.603, 10.936], [5.356, 6.507, 5.892], [5.355, 2.06, 9.255], [4.18, 5.397, 5.731], [1.628, 4.806, 5.66], [1.114, 8.47, 7.826], [4.434, 3.311, 9.679], [3.604, 4.602, 14.084], [8.049, 5.33, 6.104], [6.78, 2.412, 8.557], [2.614, 5.039, 10.359], [6.089, 2.103, 6.04], [2.906, 4.525, 7.955], [5.654, 0.666, 13.394], [0.042, 10.028, 6.027], [7.265, 6.035, 11.228], [4.082, 7.091, 11.236], [6.75, 5.894, 5.299], [2.869, 6.634, 10.176], [5.962, 9.329, 11.797], [1.043, 8.726, 6.234], [5.662, 8.193, 9.621], [2.514, 9.02, 5.675], [9.442, 9.755, 8.36], [0.64, 1.337, 9.547], [4.476, 9.098, 7.578], [1.527, 0.871, 13.105], [7.927, 3.803, 6.612], [1.22, 3.527, 12.592], [8.487, 1.21, 6.809], [8.631, 5.312, 11.203], [1.934, 2.405, 9.651], [0.017, 8.71, 8.984], [9.839, 6.251, 11.923], [3.513, 2.834, 6.018], [2.886, 3.753, 9.402], [8.916, 2.181, 11.747], [0.571, 7.324, 5.574], [4.574, 1.642, 6.391], [4.758, 7.742, 8.412], [5.047, 10.055, 14.496], [9.932, 1.85, 10.493], [5.446, 1.109, 10.55], [5.21, 3.388, 15.706], [0.358, 5.767, 6.012], [8.582, 3.765, 11.842], [0.849, 10.165, 9.848], [5.62, 6.753, 7.475], [9.351, 6.058, 8.538], [1.454, 7.379, 10.581], [9.148, 4.959, 9.667], [4.083, 9.208, 5.997], [3.557, 9.542, 10.599], [0.669, 7.173, 12.081], [9.804, 0.37, 7.231], [9.637, 7.45, 9.361], [4.896, 7.964, 5.273], [0.142, 5.61, 7.633], [4.504, 1.344, 7.996], [7.662, 1.14, 11.707], [1.658, 6.389, 13.059], [0.369, 1.413, 7.936], [4.37, 0.25, 5.574], [5.07, 4.691, 14.73], [9.456, 5.36, 5.277], [0.664, 8.708, 12.655], [3.315, 7.041, 8.579], [0.718, 2.224, 13.389], [6.202, 0.453, 11.872], [8.207, 6.273, 7.424], [3.06, 4.377, 6.332], [7.349, 2.369, 7.021], [6.598, 7.393, 16.238], [10.006, 4.996, 21.671], [6.509, 7.803, 21.726], [8.263, 9.893, 17.59], [1.259, 8.954, 21.295], [10.008, 10.246, 21.672], [8.256, 3.704, 21.3], [0.711, 2.902, 14.914], [1.258, 7.484, 19.905], [1.256, 4.96, 19.713], [3.006, 4.997, 21.666], [9.973, 6.095, 18.069], [8.236, 0.776, 16.109], [3.008, 1.121, 20.196], [5.133, 0.492, 15.872], [8.259, 8.953, 21.3], [6.504, 2.554, 21.727], [6.506, 1.117, 20.202], [1.257, 3.704, 21.295], [8.255, 2.233, 19.913], [6.5, 3.576, 17.863], [3.008, 6.37, 20.197], [8.256, 4.697, 17.573], [4.766, 10.21, 19.714], [3.501, 9.683, 14.156], [3.008, 7.807, 21.722], [4.763, 4.961, 19.715], [4.758, 3.704, 21.297], [6.508, 0.881, 18.089], [6.256, 4.943, 13.738], [1.355, 9.904, 17.558], [8.258, 7.483, 19.911], [0.893, 0.444, 15.845], [6.35, 8.858, 17.6], [8.256, 4.957, 19.716], [1.554, 9.691, 14.268], [9.994, 7.291, 16.427], [1.702, 4.767, 14.118], [4.76, 7.485, 19.908], [10.005, 1.118, 20.199], [8.36, 8.461, 16.074], [2.97, 0.79, 18.118], [3.075, 8.903, 17.283], [6.593, 6.151, 18.013], [8.256, 10.208, 19.717], [6.58, 2.082, 16.452], [6.507, 4.994, 21.674], [9.992, 0.86, 18.047], [8.222, 3.266, 15.953], [10.091, 8.802, 17.844], [1.256, 10.21, 19.713], [9.934, 1.99, 16.337], [10.01, 7.806, 21.723], [4.57, 10.075, 17.661], [4.761, 8.954, 21.297], [1.255, 2.233, 19.906], [1.423, 4.782, 17.629], [5.051, 5.888, 15.914], [5.804, 8.665, 14.835], [0.887, 5.609, 15.834], [6.509, 6.368, 20.2], [4.758, 2.235, 19.907], [10.006, 6.369, 20.198], [6.508, 10.244, 21.675], [3.009, 10.247, 21.665], [10.17, 3.564, 17.58], [3.005, 2.556, 21.721], [3.038, 6.031, 18.126], [4.652, 4.716, 17.61], [2.977, 3.668, 17.256], [10.008, 2.556, 21.724], [8.264, 5.979, 15.959], [5.802, 5.768, 12.134], [0.954, 8.384, 15.65], [7.919, 4.644, 14.461], [1.884, 9.801, 11.38], [3.519, 10.322, 8.953], [9.646, 1.834, 13.153]]}, "structure_after_r2SCAN": {"cell_angstrom": [10.5, 10.5, 27.0], "elements": "Si Si Si O O O O O Si O O O O O O O O O Si O Si O O O Si O O O O O Si O Si O O Si Si O Si Si Si O O O Si O O O Si O O Si O Si Si O O O O O O O O Si O O O Si Si O Si Si Hf O O Hf Hf O Hf O O O O O O Hf O Hf O Hf Hf O O Hf Hf O O O O Hf O O Hf O O O O Hf Hf Hf O Hf O O O O O Hf O O O O O Hf O Hf Hf O Hf O O O Hf O Hf O O O O O Hf O O O Li O Li Li Li O", "tags": "101000110010010110110100101010110101100011110110011011010001100101011000122122212221121222221212122211121121112211112121112121221111222221211121111111", "positions_angstrom": [[4.813, 8.563, 10.936], [5.356, 6.507, 5.892], [5.373, 2.028, 9.268], [4.18, 5.397, 5.731], [1.628, 4.806, 5.66], [1.114, 8.47, 7.826], [4.462, 3.285, 9.679], [3.831, 4.42, 14.023], [8.049, 5.33, 6.104], [6.78, 2.412, 8.557], [2.658, 4.995, 10.358], [6.089, 2.103, 6.04], [2.906, 4.525, 7.955], [5.821, 0.526, 13.425], [0.042, 10.028, 6.027], [7.304, 5.966, 11.192], [4.119, 7.052, 11.222], [6.75, 5.894, 5.299], [2.904, 6.59, 10.173], [6.018, 9.268, 11.767], [1.043, 8.726, 6.234], [5.677, 8.185, 9.607], [2.514, 9.02, 5.675], [9.442, 9.755, 8.36], [0.684, 1.305, 9.531], [4.476, 9.098, 7.578], [1.602, 0.609, 13.036], [7.927, 3.803, 6.612], [1.426, 3.288, 12.537], [8.487, 1.21, 6.809], [8.67, 5.238, 11.191], [1.988, 2.355, 9.616], [0.017, 8.71, 8.984], [9.878, 6.144, 11.925], [3.513, 2.834, 6.018], [2.916, 3.722, 9.394], [8.994, 2.113, 11.732], [0.571, 7.324, 5.574], [4.574, 1.642, 6.391], [4.758, 7.742, 8.412], [5.248, 9.835, 14.48], [9.975, 1.816, 10.454], [5.496, 1.069, 10.558], [5.465, 3.126, 15.625], [0.358, 5.767, 6.012], [8.657, 3.692, 11.835], [0.87, 10.125, 9.835], [5.62, 6.753, 7.475], [9.351, 6.058, 8.538], [1.48, 7.282, 10.59], [9.178, 4.928, 9.644], [4.083, 9.208, 5.997], [3.576, 9.503, 10.617], [0.741, 7.01, 12.095], [9.804, 0.37, 7.231], [9.648, 7.445, 9.363], [4.896, 7.964, 5.273], [0.142, 5.61, 7.633], [4.504, 1.344, 7.996], [7.732, 1.084, 11.676], [1.723, 6.145, 13.016], [0.369, 1.413, 7.936], [4.37, 0.25, 5.574], [5.295, 4.458, 14.7], [9.456, 5.36, 5.277], [0.757, 8.519, 12.701], [3.315, 7.041, 8.579], [0.87, 2.005, 13.328], [6.281, 0.385, 11.866], [8.207, 6.273, 7.424], [3.06, 4.377, 6.332], [7.349, 2.369, 7.021], [6.839, 7.12, 16.192], [10.257, 4.658, 21.644], [6.76, 7.465, 21.699], [8.506, 9.605, 17.562], [1.51, 8.616, 21.268], [10.259, 9.908, 21.645], [8.508, 3.366, 21.273], [0.916, 2.643, 14.859], [1.509, 7.146, 19.878], [1.507, 4.622, 19.686], [3.257, 4.659, 21.64], [10.22, 5.786, 18.034], [8.477, 0.496, 16.083], [3.259, 0.783, 20.17], [5.34, 0.23, 15.873], [8.511, 8.615, 21.273], [6.756, 2.216, 21.7], [6.758, 0.779, 20.175], [1.508, 3.366, 21.268], [8.506, 1.895, 19.886], [6.725, 3.267, 17.835], [3.259, 6.032, 20.17], [8.492, 4.411, 17.542], [5.017, 9.872, 19.687], [3.707, 9.476, 14.103], [3.26, 7.469, 21.695], [5.014, 4.623, 19.688], [5.009, 3.366, 21.27], [6.765, 0.566, 18.054], [6.487, 4.769, 13.725], [1.606, 9.605, 17.546], [8.509, 7.145, 19.884], [1.142, 0.181, 15.828], [6.579, 8.549, 17.555], [8.508, 4.619, 19.69], [1.754, 9.46, 14.271], [10.239, 7.004, 16.406], [1.918, 4.53, 14.074], [5.011, 7.147, 19.882], [10.256, 0.78, 20.172], [8.602, 8.18, 16.057], [3.212, 0.471, 18.086], [3.316, 8.591, 17.246], [6.85, 5.847, 17.967], [8.508, 9.87, 19.69], [6.812, 1.799, 16.428], [6.758, 4.656, 21.647], [10.233, 0.549, 18.013], [8.455, 2.986, 15.936], [10.345, 8.495, 17.818], [1.507, 9.872, 19.686], [10.171, 1.709, 16.322], [10.262, 7.468, 21.696], [4.812, 9.757, 17.643], [5.012, 8.616, 21.27], [1.506, 1.895, 19.879], [1.676, 4.474, 17.602], [5.268, 5.628, 15.902], [6.027, 8.445, 14.789], [1.141, 5.318, 15.806], [6.76, 6.03, 20.174], [5.009, 1.897, 19.88], [10.258, 6.031, 20.172], [6.759, 9.906, 21.649], [3.26, 9.909, 21.638], [10.421, 3.262, 17.551], [3.257, 2.218, 21.694], [3.286, 5.715, 18.091], [4.89, 4.425, 17.584], [3.228, 3.36, 17.211], [10.259, 2.218, 21.697], [8.514, 5.694, 15.921], [5.914, 5.673, 12.198], [1.192, 8.108, 15.608], [8.15, 4.369, 14.459], [1.879, 9.754, 11.418], [3.519, 10.301, 8.983], [9.769, 1.724, 13.096]]}, "run_times": ["melt and quench of 2 cells with the learned potential PET-MAD, 64 runs (150 atoms): 2,123 to 4,184 s each on 4 vCPUs (AMD EPYC, Intel Xeon).", "r²SCAN relaxation, 127 runs (150 atoms): 63 to 584 s each on 16 vCPUs (AMD EPYC, Intel Xeon).", "HSE06 single point, 4 runs (150 atoms): 293 to 664 s each on 16 vCPUs (AMD EPYC)."]}